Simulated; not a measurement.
{"formula": "CsAlH5As3O12", "space_group": "Cc", "property": "band gap under pressure", "method": {"name": "r²SCAN, from cells of slightly less and more volume with the shape and atoms relaxed, at 0 K", "program": "dft", "known_error": "In our tests of r²SCAN on nine mostly stiff crystals without moments, the gap's dE/d ln V was on average 1.0 eV from the measured one and its dE/dP 7 meV per GPa, though a soft crystal's error per GPa can be many times that."}, "notes": ["The remaining notes are on the crystal's structure and ground state.", "The gap in r²SCAN is typically 20 to 30% too narrow, by our tests."], "structure": {"cell": {"a": 4.633, "b": 14.842, "c": 15.076, "beta": 93.42}, "sites": [["Cs", "4a", -0.006, 0.019, -0.007], ["Al", "4a", 0.0327, 0.1392, 0.2525], ["H", "4a", 0.1899, 0.3546, 0.2969], ["H", "4a", 0.2024, 0.337, 0.0961], ["H", "4a", 0.1877, 0.0962, 0.6685], ["H", "4a", 0.3137, 0.2162, 0.5022], ["H", "4a", 0.3775, 0.1961, 0.949], ["As", "4a", 0.0119, 0.2806, 0.6315], ["As", "4a", 0.0259, 0.4932, 0.2434], ["As", "4a", 0.0648, 0.2938, 0.8801], ["O", "4a", 0.1199, 0.2961, 0.5285], ["O", "4a", 0.1748, 0.4167, 0.3188], ["O", "4a", 0.2137, 0.1899, 0.902], ["O", "4a", 0.2479, 0.1457, 0.1499], ["O", "4a", 0.2777, 0.2284, 0.3111], ["O", "4a", 0.2809, 0.0471, 0.3004], ["O", "4a", 0.2854, 0.2691, 0.7082], ["O", "4a", 0.2875, 0.4508, 0.6957], ["O", "4a", 0.3157, 0.3692, 0.8559], ["O", "4a", 0.375, 0.3298, 0.1358], ["O", "4a", 0.3651, 0.0648, 0.6543], ["O", "4a", 0.4518, 0.168, 0.4811]], "relaxed_in": "r²SCAN", "starting_structure": "a measured one from the Crystallography Open Database"}, "values": {"gap_slope_with_pressure_meV_per_GPa": 76.6, "gap_slope_with_log_volume_eV": -2.99, "least_direct_gap_slope_with_log_volume_eV": -2.99, "hydrostatic_bulk_modulus_GPa": 39.0}, "ground_state": {"method": "r²SCAN", "program": "dft", "energy_above_hull_meV_per_atom": 0, "band_gap_eV": 4.52, "magnetic_order": "none"}, "notes_on_the_results": {"notes": ["With 2% less and more volume (steps of 0.02 in ln V), and the shape and atoms relaxed, the pressure changes by +0.84 and −0.72 GPa, which is a bulk modulus of 39.0 GPa. Each 1% of volume changes a by 0.14%, b by 0.46% and c by 0.40%, and the angles too.", "The r²SCAN gap changes by +61 meV when squeezed and by −58 meV when stretched, so dE/d ln V is −2.99 eV and dE/dP is 76.6 meV per GPa.", "The gap stays direct, so the least direct gap has nearly the same slope."]}, "run_times": {"this_property": ["r²SCAN relaxation in a fixed cell, 9 runs (44 atoms, 80 k-points): from 53 s (5 steps) to 2.4 min (9 steps) on 16 vCPUs, summing to 15 min.", "r²SCAN single point with band energies, 3 runs (44 atoms, bands at 52 k-points): from 20 s to 37 s (both of those: 24 k-points) on 16 vCPUs (AMD EPYC), summing to 85 s.", "Together these used 4.3 vCPU-hours."]}}